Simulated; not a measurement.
{"formula": "Y2Ir7B3", "space_group": "P6/mmm", "property": "optical response and colour of a metal", "method": {"name": "r²SCAN", "program": "dft", "known_error": "In our tests on 21 metals, its reflectance near 633 nm missed the measured one by 4 percentage points in the median, but by 19 to 28 in copper, TiN and AuAl₂, and in an earlier test by 38 in VN."}, "notes": ["The spectrum is that of independent particles, without local fields or spin–orbit coupling. The free electrons' damping isn't calculated, but taken as 0.1 eV. The transitions between bands are smeared by 0.1 eV, and their lifetimes, which would smooth peaks and dips, are left out.", "A reflectance is a flat surface's at normal incidence, and the colour is that of its mirror reflection in daylight. They and ε are means over polarisations. The film is free-standing and has that mean ε, and the sunlight is AM1.5G. The sphere is far smaller than the wavelength, and a value for a range is a mean over photon energy. The dip is the lowest clear local minimum from 390 to 750 nm, and its place is only rough.", "The lowest plasmon is taken as the first energy at which ε₁ rises through zero with an ε₂ under 2, or under 5 if that zero is sharp. The strongest peak of energy loss can lie far higher. Over 8 eV ε₁ often grazes zero, so the plasmon can be many eV wide, and another zero could have counted. Its energy hasn't been tested against measurement."], "structure": {"cell": {"a": 5.478, "c": 13.289}, "sites": [["Y", "1a", 0, 0, 0], ["Y", "1b", 0, 0, 0.5], ["Y", "2e", 0, 0, 0.2618], ["Ir", "2c", "1/3", "2/3", 0], ["Ir", "6i", 0.5, 0, 0.163], ["Ir", "6i", 0.5, 0, 0.3876], ["B", "2d", "1/3", "2/3", 0.5], ["B", "4h", "1/3", "2/3", 0.2719]], "relaxed_in": "r²SCAN", "starting_structure": "a guess, made by putting other elements into another crystal's structure, and relaxing or resizing it with learned potentials"}, "values": {"unscreened_plasma_energy_of_free_electrons_eV": 2.92, "polarisation_of_plasmon_and_onset": "none, as they are those of the mean ε", "lowest_plasmon_eV": 18.05, "interband_onset_eV": null, "reflectance_percent": {"450 nm": 53, "550 nm": 53, "633 nm": 54, "650 nm": 53}, "permittivity_at_633_nm": {"ε1": 6.1, "ε2": 25}, "dip_in_reflectance": {"wavelength_nm": 490, "reflectance_percent": 50}, "interband_ε2": {"0.5 eV": 56, "0.75 eV": 47, "1 eV": 40, "1.25 eV": 34, "1.5 eV": 27, "2 eV": 24, "3 eV": 22, "5 eV": 9.0}, "colour_CIELAB": {"L*": 78, "a*": 1, "b*": 0, "C*": 1}, "sunlight_absorbed_by_an_opaque_piece_percent": 43, "daylight_through_a_10_nm_film_percent": 20, "width_of_hyperbolic_range_eV": 0.0, "absorption_of_a_small_sphere_in_water_um2_per_um3": {"400 to 700 nm": 11, "700 to 1350 nm": 4.5}, "mean_interband_ε2_from_800_to_2500_nm": 39}, "ground_state": {"method": "r²SCAN", "program": "dft", "energy_above_hull_meV_per_atom": 34, "magnetic_order": "none"}, "notes_on_the_results": {"notes": ["The mean ε₁ first rises through zero at 0.58 eV, but with an ε₂ of 51 that is too damped to count as a plasmon. The lowest zero that is sharp, or has little loss, is the plasmon at 18.05 eV.", "The mean ε₂ of the transitions between bands is already over 1 at 0.3 eV, the lowest energy that is looked at, so no onset is given. A clear window, in which it stays under 1 just above the plasmon, is looked for only where the plasmon lies under 5 eV.", "The absorption of a small sphere of it in water has no strong, clear peak between 0.5 and 5 eV, but rises to 55 μm² per μm³ by 5 eV. The sphere's plasmon needs ε₁ near −3.5 and a small ε₂.", "From 6.83 eV to 8 eV, the highest that is looked at, ε₁ is negative for one polarisation and positive for another, and that is the widest of several such stretches. But to count as hyperbolic it has to be larger in size than ε₂ in both, and no such range is 0.05 eV wide. Within that stretch it comes nearest at 7.80 eV, where ε is 0.77 + 5.8i across c and −1.0 + 6.6i along c."]}, "run_times": {"this_property": ["r²SCAN single point with independent-particle optics (24 atoms, 256 k-points, 348 bands, k·p interpolation between the k-points): 73 s on 16 vCPUs (Intel Xeon)."]}}